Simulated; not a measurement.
{"formula": "Ti19O30", "space_group": "P1", "property": "band gap and magnetic moments under pressure", "method": {"name": "r²SCAN+U (U = 1.4 eV on Ti), from cells of slightly less and more volume with the shape and atoms relaxed, at 0 K", "program": "dft", "known_error": "In our tests of r²SCAN on nine mostly stiff crystals without moments, the gap's dE/d ln V was on average 1.0 eV from the measured one and its dE/dP 7 meV per GPa, though a soft crystal's error per GPa can be many times that, and those tests say nothing of a magnet's slopes."}, "notes": ["The remaining notes are on the crystal's structure and ground state.", "r²SCAN+U can choose the wrong magnetic order, or give one to a crystal that really has none.", "A U can give moments to a compound with one d electron that really has none, as it does the metal SrVO₃, and VO₂, whose ions really pair."], "caution": "Some of these results are doubtful; see the notes after them.", "values": {"gap_slope_with_pressure_meV_per_GPa": null, "gap_slope_with_log_volume_eV": null, "least_direct_gap_slope_with_log_volume_eV": null, "log_moment_slope_with_log_volume": 0.75, "hydrostatic_bulk_modulus_GPa": 178}, "structure": {"cell": {"a": 5.141, "b": 5.526, "c": 21.278, "alpha": 94.79, "beta": 90.14, "gamma": 117.64}, "sites": [["Ti", "1a", 0, 0, 0], ["Ti", "1a", 0.0217, 0.0547, 0.8673], ["Ti", "1a", 0.0966, 0.1979, 0.3026], ["Ti", "1a", 0.1179, 0.2367, 0.1593], ["Ti", "1a", 0.2021, 0.4253, 0.6045], ["Ti", "1a", 0.2187, 0.4476, 0.4633], ["Ti", "1a", 0.3217, 0.6347, 0.7732], ["Ti", "1a", 0.4002, 0.8054, 0.2008], ["Ti", "1a", 0.41, 0.8227, 0.0562], ["Ti", "1a", 0.5042, 1.0144, 0.5029], ["Ti", "1a", 0.512, 0.0391, 0.3624], ["Ti", "1a", 0.6092, 0.197, 0.8027], ["Ti", "1a", 0.6229, 0.2565, 0.6643], ["Ti", "1a", 0.7016, 0.3976, 0.1011], ["Ti", "1a", 0.7189, 0.4468, 0.9551], ["Ti", "1a", 0.792, 0.6074, 0.4001], ["Ti", "1a", 0.8069, 0.6331, 0.2604], ["Ti", "1a", 0.9061, 0.82, 0.7059], ["Ti", "1a", 0.9159, 0.8549, 0.5658], ["O", "1a", -0.0234, 0.6485, 0.0394], ["O", "1a", -0.0041, 0.7689, 0.9226], ["O", "1a", 0.0459, 0.3706, 0.8157], ["O", "1a", 0.0716, 0.5394, 0.6884], ["O", "1a", 0.1663, 0.9156, 0.7846], ["O", "1a", 0.1853, 0.6706, 0.5468], ["O", "1a", 0.1983, 0.0929, 0.6464], ["O", "1a", 0.2409, 0.7915, 0.4194], ["O", "1a", 0.2471, 0.182, 0.522], ["O", "1a", 0.2566, 0.9048, 0.2793], ["O", "1a", 0.3479, 0.3205, 0.3809], ["O", "1a", 0.3778, 0.0505, 0.1382], ["O", "1a", 0.3891, 0.4621, 0.2434], ["O", "1a", 0.4266, 0.1796, 0.0182], ["O", "1a", 0.4328, 0.5781, 0.1226], ["O", "1a", 0.4686, 0.2808, 0.8826], ["O", "1a", 0.5651, 0.7021, 0.9895], ["O", "1a", 0.5681, 0.4692, 0.7456], ["O", "1a", 0.6168, 0.8629, 0.836], ["O", "1a", 0.6538, 0.6021, 0.6213], ["O", "1a", 0.6458, 0.9863, 0.7197], ["O", "1a", 0.6591, 0.7317, 0.4827], ["O", "1a", 0.7633, 0.1401, 0.5842], ["O", "1a", 0.776, 0.8564, 0.3438], ["O", "1a", 0.7956, 0.2828, 0.4438], ["O", "1a", 0.848, 0.9959, 0.2191], ["O", "1a", 0.8283, 0.3671, 0.319], ["O", "1a", 0.8693, 0.112, 0.0776], ["O", "1a", 0.9292, 0.2292, 0.9483], ["O", "1a", 0.9446, 0.5194, 0.1788]], "relaxed_in": "r²SCAN+U (U = 1.4 eV on Ti)", "starting_structure": "a calculated one from the Materials Project"}, "ground_state": {"method": "r²SCAN+U", "program": "dft", "energy_above_hull_meV_per_atom": 27, "band_gap_eV": 0.77, "magnetic_order": "antiferromagnetic", "kind_of_order_is_decided_in_this_method": false}, "notes_on_the_results": {"notes": ["With 2% less and more volume (steps of 0.02 in ln V), and the shape and atoms relaxed, in the same magnetic order, the pressure changes by +3.69 and −3.44 GPa, which is a bulk modulus of 178 GPa. Each 1% of volume changes a by 0.26%, b by 0.40% and c by 0.33%, and the angles too.", "The r²SCAN+U gap changes by −11 meV when squeezed and by +2 meV when stretched. Those make no single slope, as the bottom of the conduction bands moves to another k-point when stretched. The squeezed side alone gives a dE/d ln V of 0.57 eV and the stretched side 0.10, and neither counts as a result.", "The least direct gap is given no slope, since the cell folds the bands of a smaller one.", "The integral of the spin density's size, which is 0.31 μB per atom, changes by −1.64% when squeezed and by +1.38% when stretched, so d ln m/d ln V is 0.75.", "The remaining notes are on the crystal's structure and ground state.", "The magnetic order is undecided, since the lowest states are too close to rank with confidence.", "Against the structure on which the magnetic orders were first compared, the lowest one's relaxation shifts atoms by up to 0.08 Å."]}, "run_times": {"this_property": ["r²SCAN+U relaxation in a fixed cell, 11 runs (98 atoms, 40 k-points, spin-polarised): from 12 min (7 steps) to 53 min (20 steps) on 32 vCPUs, summing to 4.3 h.", "r²SCAN+U single point with band energies, 3 runs (98 atoms, 40 k-points, spin-polarised): from 6.7 min (bands at 29 k-points) to 9.7 min (bands at 44 k-points) on 16 vCPUs, summing to 24 min.", "Together these used 145 vCPU-hours."]}}